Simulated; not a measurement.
{"formula": "NbVAl", "space_group": "Imma", "property": "magnetic ground state among collinear orders", "method": {"name": "r²SCAN", "program": "dft", "known_error": "On metals of V to Ni other than oxides and halides in our tests, it told rightly whether a magnet has a net moment or is an antiferromagnet in 82 of 96, made strong magnets' net moments 14% too large on average, and gave moments to 13 of 22 that have no magnetic order. Its competing phases and elements may have used any of our builds. Put on one zero, their energies agreed within 0.13 meV per atom in nine of ten, but about one magnetic run in fifty ended in another state."}, "notes": ["The moments are spins alone, and a site's is that within a sphere whose radius is about 0.4 of its atom's shortest bond.", "Plain r²SCAN's moments in the antiferromagnetic metals that we tested were about right where the measured ones are large, but 1 to 2 μB too high where those are about 2 μB or less. Plain r²SCAN also gives moments, small or large, to many metals that have no magnetic order."], "caution": "Some of these results are doubtful; see the notes after them.", "values": {"magnetic_order": "antiferromagnetic", "kind_of_order_is_decided_in_this_method": true, "net_moment_μB_per_formula_unit": 0.0, "site_moments_μB": {"V": [0.77, -0.77]}, "list_of_orders": [{"order": "the ground state's order (spins opposed in all of the V–V pairs at 2.45 Å and none at 4.50 Å)", "energy_meV_per_magnetic_atom": -9.4}, {"order": "spins opposed in all of the V–V pairs at 2.45 Å and half at 4.50 Å", "energy_meV_per_magnetic_atom": -7.2}, {"order": "no moments", "energy_meV_per_magnetic_atom": 0}]}, "structure": {"cell": {"a": 4.91, "b": 5.168, "c": 7.401}, "sites": [["Nb", "4e", 0, 0.25, 0.6307], ["V", "4c", 0.25, 0.25, 0.25], ["Al", "4a", 0, 0, 0]], "relaxed_in": "r²SCAN", "starting_structure": "a calculated one from the Alexandria database"}, "ground_state": {"method": "r²SCAN", "program": "dft", "energy_above_hull_meV_per_atom": 107}, "notes_on_the_results": {"notes": ["By their coarse meshes of k-points, the list's energies can be several meV off.", "Spins are opposed in all of the V–V pairs at 2.46 Å. The spins form alternating (100) layers, 2.5 Å apart. Only some starts reach its moments, and DFT often gives such a metal moments that the real one lacks, so this one's may not be real.", "This is the lowest state found from ten collinear starts. The list's distances and energies, per V, are from rougher runs with fewer k-points, on the structure relaxed from parallel spins. With the two compared states relaxed and with the full k-points, this state lies 11.0 meV per V below the state without moments."]}}